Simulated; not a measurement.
{"material": "amorphous Ge₂₅Sb₂₄Se₃₃Te₁₈", "family": "selector and phase-change alloys", "design": {"base": "Se", "second": "Ge", "second_percent": 25, "third": "Sb", "third_percent": 24, "fourth": "Te", "fourth_percent": 18}, "nominal_atomic_percent": {"Ge": 25.0, "Sb": 24.0, "Se": 33.0, "Te": 18.0}, "method": "One cell of this glass, which learned potentials quenched from the melt and DFT then relaxed. One cell's values scatter about the glass's. The melts were cooled under a load, which was chosen to bring six trial glasses near their measured densities. So fast a quench leaves more disorder than a real glass has, and the composition may really crystallise or unmix. VASP then calculated the cells in r²SCAN+rVV10 at one k-point, without spin. A cell counts as relaxed if no force is over 0.15 eV/Å. A learned potential proposes how the ions follow a strain or a field, and directions in which it slides are pinned. That can leave one cell's modulus a fifth too high. The moduli are Voigt's averages, an upper bound. Neighbours are counted within 0.4 Å of the sum of their covalent radii but not across four-membered rings, and their means are over the atoms. The mean bond length averages each kind of bond's median. The formation energy is from the elements' crystals and molecules, whose runs had their own cutoff and k-meshes, with no correction. The electrons' responses are plain r²SCAN's. The spectrum is of independent electrons on a finer mesh, with the empty bands raised by HSE06's shift. Tauc's line is fitted where α is 100,000 to 400,000 per cm. The index is at 1550 nm, from that spectrum alone. The index leaves out the defects' absorption, below the Tauc gap or under 0.25 eV in r²SCAN. A nearly gapless cell's index can be a fifth from the others'.", "check_against_measurements": {"summary": "Against measurements on chalcogenide films and glasses, this method's mean error, and its root-mean-square error in a change, were: density 3% low and 4% (32 cases, and 1 with no value); Young's modulus 14% low and 20% (32 cases); index 7% high and 11% (18 cases); dielectric constant κ 4% high and 24% (8 cases, and 2 with no value); Tauc gap 22% low and 29% (27 cases). Over amorphous materials of all sorts, they were 1% high and 2% for 50 bond lengths, and 1% high and 13% for 53 coordination numbers. Between like materials the Tauc gap did no better than predicting no change. There were too few cases to judge dielectric constant κ. No formation energy or thermal conductivity was compared.", "properties": {"density": {"bar": "met", "least_change_taken_as_resolved": "10%"}, "Young's modulus": {"bar": "missed, with an error in a change of 20%, against a bar of 13% and 44% for predicting no change", "least_change_taken_as_resolved": "22%"}, "refractive index": {"bar": "missed, with an error in a change of 11%, against a bar of 3.5% and 22% for predicting no change", "least_change_taken_as_resolved": "13%"}, "mean bond length": {"bar": "missed, with an error in a change of 2.7% among films, against a bar of 2% and 22% for predicting no change", "least_change_taken_as_resolved": "4%"}, "mean coordination number": {"bar": "missed, with an error in a change of 13% (15% among films), against a bar of 10% and 69% for predicting no change", "least_change_taken_as_resolved": "17%"}}, "failed": {"Tauc gap, between like materials": "an error in a change of 29%, against a bar of 9% and 24% for predicting no change"}}, "atoms_in_the_cell": {"Ge": 25, "Sb": 24, "Se": 33, "Te": 18}, "density_g_per_cm3": 5.289, "youngs_modulus_gpa": 24.066, "mean_coordination": 2.8, "mean_bond_length_angstrom": 2.632, "formation_energy_ev_per_atom": -0.075, "refractive_index": 4.117, "tauc_gap_ev": 0.757, "bulk_modulus_gpa": 19.973, "shear_modulus_gpa": 9.262, "hse06_gap_between_levels_at_gamma_ev": 0.851, "failures": ["It gave no response to a field. The electrons didn't reach self-consistency."], "structure_from_the_learned_potential": {"cubic_cell_side_angstrom": 14.364, "positions_angstrom": {"Ge": [[11.3, 1.296, 1.458], [12.895, 14.325, 4.718], [9.982, 9.235, 6.801], [10.711, 6.637, 9.453], [14.192, 9.437, 7.112], [0.76, 7.893, 14.239], [4.222, 8.468, 3.243], [3.812, 13.519, 12.003], [5.87, 10.746, 4.947], [4.963, 7.479, 9.378], [8.589, 7.73, 10.436], [2.53, 5.4, 1.644], [11.432, 8.919, 4.685], [12.313, 9.928, 1.12], [6.35, 11.886, 7.163], [0.574, 13.319, 7.514], [1.263, 7.395, 7.669], [7.964, 9.469, 2.342], [3.552, 3.731, 4.413], [0.594, 0.166, 9.894], [8.23, 7.971, 13.157], [5.548, 3.499, 5.874], [2.106, 5.602, 5.233], [6.107, 3.063, 9.49], [11.756, 7.426, 0.892]], "Sb": [[5.178, 13.907, 5.425], [13.382, 14.137, 0.541], [1.988, 1.711, 3.512], [5.067, 11.684, 1.427], [7.15, 12.146, 13.571], [7.043, 11.395, 10.686], [9.701, 2.08, 7.707], [3.915, 2.132, 14.25], [12.066, 3.852, 4.639], [9.766, 1.189, 12.153], [10.166, 13.567, 8.337], [12.356, 2.91, 8.544], [5.601, 5.581, 12.681], [13.674, 5.678, 0.235], [9.244, 14.012, 0.21], [2.176, 3.883, 9.489], [7.567, 2.934, 13.046], [8.185, 5.324, 7.555], [13.618, 5.655, 11.576], [9.574, 2.333, 4.794], [2.526, 10.802, 9.721], [0.656, 11.506, 13.151], [11.974, 10.177, 8.483], [9.443, 4.408, 0.252]], "Se": [[8.905, 10.049, 0.03], [14.298, 12.253, 10.629], [11.422, 2.711, 13.613], [12.775, 3.062, 2.323], [6.284, 8.431, 4.699], [10.474, 6.766, 13.338], [5.769, 0.131, 12.852], [3.174, 7.502, 6.192], [12.815, 12.726, 6.46], [0.89, 6.118, 3.198], [7.134, 6.266, 0.375], [0.519, 3.429, 11.497], [3.683, 10.958, 3.917], [1.646, 11.146, 7.073], [5.614, 9.155, 1.173], [5.019, 4.68, 7.878], [1.685, 3.348, 0.788], [6.42, 1.418, 6.693], [12.664, 7.946, 9.699], [13.859, 8.767, 4.862], [13.597, 1.967, 5.836], [10.692, 0.053, 3.924], [10.694, 6.081, 7.09], [7.162, 11.894, 3.079], [4.084, 2.931, 10.936], [0.307, 5.36, 6.81], [4.476, 9.653, 8.373], [3.01, 7.041, 14.352], [7.422, 4.911, 10.873], [4.626, 4.966, 2.657], [0.307, 9.083, 12.21], [11.276, 4.552, 10.626], [12.489, 0.744, 9.915]], "Te": [[7.834, 1.828, 1.445], [3.773, 13.343, 9.405], [7.515, 4.952, 4.85], [9.008, 11.869, 6.223], [0.116, 13.219, 2.932], [11.921, 11.928, 13.755], [2.528, 0.522, 6.165], [7.414, 8.056, 8.011], [4.34, 0.682, 2.319], [9.6, 10.272, 10.679], [3.565, 11.046, 12.758], [10.588, 6.835, 3.165], [5.407, 8.322, 11.898], [11.0, 10.942, 3.091], [1.897, 0.524, 13.048], [7.789, 14.011, 9.851], [0.563, 9.861, 1.628], [2.155, 6.726, 10.105]]}}, "structure_relaxed_by_dft": {"cubic_cell_side_angstrom": 14.466, "positions_angstrom": {"Ge": [[11.563, 1.238, 1.431], [13.043, 14.375, 4.833], [10.09, 8.787, 6.535], [10.702, 6.661, 9.524], [14.208, 9.448, 7.128], [0.78, 8.006, 14.317], [4.075, 8.647, 3.205], [3.836, 13.572, 12.119], [5.779, 10.794, 4.965], [4.882, 7.416, 9.148], [8.459, 7.764, 10.572], [2.528, 5.406, 1.636], [11.802, 8.839, 4.662], [12.454, 10.119, 1.227], [6.202, 12.109, 7.104], [0.592, 13.435, 7.656], [1.182, 7.435, 7.68], [7.842, 9.422, 2.449], [3.576, 3.716, 4.423], [0.634, 0.178, 10.109], [8.334, 8.276, 13.301], [5.628, 3.455, 5.846], [2.11, 5.596, 5.232], [6.085, 2.961, 9.5], [11.84, 7.693, 0.732]], "Sb": [[5.198, 14.074, 5.244], [13.646, 14.131, 0.655], [2.005, 1.706, 3.396], [5.282, 11.797, 1.199], [7.457, 12.263, 13.699], [7.073, 11.475, 10.843], [9.816, 2.031, 7.962], [3.91, 2.194, 14.242], [12.101, 3.788, 4.754], [9.878, 1.07, 12.468], [10.094, 13.57, 8.504], [12.499, 2.835, 8.776], [5.663, 5.66, 12.786], [13.702, 5.88, 0.199], [9.178, 0.048, 0.703], [2.085, 3.953, 9.601], [7.739, 2.924, 13.101], [8.224, 5.402, 7.557], [13.67, 5.751, 11.67], [9.662, 2.189, 5.003], [2.645, 10.807, 9.728], [0.682, 11.633, 13.22], [11.831, 10.043, 8.323], [9.619, 4.461, 0.169]], "Se": [[9.019, 10.187, 0.296], [14.435, 12.299, 10.696], [11.629, 2.657, 13.715], [12.651, 3.222, 2.328], [6.089, 8.445, 4.721], [10.597, 7.223, 13.233], [5.782, 0.114, 12.948], [3.1, 7.536, 6.217], [12.863, 12.887, 6.652], [0.863, 6.055, 3.193], [7.304, 6.296, 0.285], [0.616, 3.603, 11.754], [3.619, 11.054, 3.953], [1.561, 11.175, 7.243], [5.61, 9.217, 1.107], [5.133, 4.654, 7.863], [1.681, 3.312, 0.843], [6.408, 1.357, 6.698], [12.68, 7.997, 9.724], [14.227, 8.918, 4.813], [13.778, 1.996, 5.773], [10.877, 0.057, 3.906], [10.755, 6.259, 7.027], [7.213, 11.858, 3.137], [4.066, 2.965, 10.936], [0.305, 5.356, 6.809], [4.574, 9.737, 8.338], [2.995, 7.027, 14.398], [7.462, 4.733, 11.018], [4.623, 5.033, 2.67], [0.216, 9.195, 12.332], [11.389, 4.535, 10.692], [12.629, 0.71, 10.198]], "Te": [[8.153, 2.48, 1.825], [3.82, 13.407, 9.514], [7.668, 4.903, 4.842], [8.853, 12.092, 6.427], [0.21, 13.228, 3.085], [11.977, 12.066, 13.969], [2.544, 0.41, 6.058], [7.464, 8.088, 8.02], [4.362, 0.711, 2.154], [9.604, 10.28, 10.856], [3.585, 11.117, 12.936], [10.823, 6.933, 3.03], [5.42, 8.224, 11.704], [11.224, 11.0, 3.305], [1.907, 0.579, 13.007], [7.778, 14.125, 10.056], [0.642, 9.947, 1.619], [2.078, 6.83, 10.105]]}}, "run_times": ["melt and quench on a learned NEP in LAMMPS, and an anneal on PET-MAD-S 1.6, 6 runs (100 atoms): 891 to 1,167 s each on 4 vCPUs (AMD EPYC).", "r²SCAN+rVV10 relaxation in VASP, 6 runs (100 atoms): 556 to 1,281 s each on 16 vCPUs (AMD EPYC, Intel Xeon).", "r²SCAN response to a field in VASP, with no result, 2 runs: 78 to 6,000 s each on 16 vCPUs (AMD EPYC).", "r²SCAN+rVV10 elastic constants in VASP, 6 runs (100 atoms): 780 to 1,326 s each on 16 vCPUs (AMD EPYC, Intel Xeon).", "HSE06 levels in VASP, 4 runs (100 atoms): 158 to 222 s each on 16 vCPUs (AMD EPYC, Intel Xeon).", "r²SCAN optical spectrum in VASP, 4 runs (100 atoms): 405 to 847 s each on 16 vCPUs (AMD EPYC, Intel Xeon).", "r²SCAN response to a field in VASP, 2 runs (100 atoms): 1,886 to 2,434 s each on 16 vCPUs (AMD EPYC, Intel Xeon).", "r²SCAN+rVV10 force constants in VASP, 2 runs (100 atoms): 466 to 699 s each on 16 vCPUs (AMD EPYC)."]}